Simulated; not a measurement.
{"formula": "La2O3", "space_group": "P-3m1", "property": "refractive index and optical absorption", "method": {"name": "r²SCAN by independent particles, moved to HSE06's gap, without excitons, local fields, phonons or spin–orbit coupling", "program": "dft", "known_error": "In our tests on 54 crystals with direct gaps over 1.2 eV, it missed the refractive index measured below the gap by 3% on average, while Abbe numbers were about a quarter too high, and absorption near the edge was often only half the measured."}, "notes": ["r²SCAN misplaces the f levels of La, so the transitions from or to them are unreliable.", "The remaining notes are on the crystal's structure and ground state.", "The gap in r²SCAN is typically 20 to 30% too narrow, by our tests."], "structure": {"cell": {"a": 3.935, "c": 6.126}, "sites": [["La", "2d", "1/3", "2/3", 0.2461], ["O", "1a", 0, 0, 0], ["O", "2d", "1/3", "2/3", 0.6461]], "relaxed_in": "r²SCAN", "starting_structure": "a calculated one from the Materials Project"}, "values": {"refractive_index_at_long_wavelengths": 2.04, "electronic_permittivity": 4.15, "refractive_index_at_589_nm": 2.08, "refractive_index_at_589_nm_by_polarisation": {"across c": 2.08, "along c": 2.06}, "birefringence_at_long_wavelengths": 0.024, "birefringence_at_589_nm": 0.025, "abbe_number": 38, "onset_of_direct_absorption_at_1_per_μm_eV": 5.63, "onset_above_band_gap_eV": 0.34, "onset_of_direct_absorption_at_10_per_μm_eV": 5.76, "direct_absorption_at_589_nm_per_μm": 0, "efficiency_of_an_ideal_solar_cell_0.5_μm_thick_by_direct_absorption_percent": 0.0}, "measured": ["Measured: electronic permittivity 4 (refractive index squared).", "Measured: electronic permittivity 4 (from refractive index squared).", "Measured: refractive index 2.03 (at 589 nm, only one index listed).", "Measured: refractive index 2.03 (at 589 nm).", "Measured: refractive index 1.89 (at 2000 nm).", "Measured: refractive index 2."], "ground_state": {"method": "r²SCAN", "program": "dft", "energy_above_hull_meV_per_atom": 0, "magnetic_order": "none"}, "notes_on_the_results": {"notes": ["Every transition is moved up by 1.07 eV, which makes the least direct gap 5.42 eV, as in HSE06. The band gap in HSE06 is 5.29 eV, and without phonons nothing is absorbed between the two.", "The transition across r²SCAN's least direct gap, at K, is weak: its Kane energy 2|p|²/m is 0.09 eV, as a mean over polarisations (0.00 across c and 0.26 along c). The first transition at that point whose mean Kane energy is 1 eV or more lies 1.49 eV higher.", "Some polarisation reaches 1 per μm at 5.52 eV, and at 5.64 eV all of them do, a spread of 0.13 eV. By axis, it is first reached at 5.64 eV across c and 5.52 eV along c.", "Up to 12 eV, the mean ε₂, smoothed, has peaks of 6.1 at 8.0 eV, 6.4 at 8.9 eV and 7.3 at 11.5 eV.", "The onsets share the error of HSE06's gap. In our tests on crystals other than halides to which it gave 4 to 6 eV, HSE06 missed 14 measured band gaps by 0.4 eV on average, nearly always too narrow, and 28 edges of absorption by as much, either way."]}, "run_times": {"this_property": ["HSE06 single point with band energies (5 atoms, 75 k-points, bands at 5 k-points): 12 s on 16 vCPUs (AMD EPYC).", "r²SCAN single point with independent-particle optics, 2 runs (5 atoms, 240 k-points): 7 s (1 k-point for the optics, 35 empty bands) and 8.0 min (42 empty bands) on 4 vCPUs (Intel Xeon).", "Together these used 36 vCPU-minutes."]}}